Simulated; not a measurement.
{"formula": "HfNb2Ge", "space_group": "Cmcm", "property": "electric field gradients and quadrupole couplings", "method": {"name": "r²SCAN", "program": "dft", "known_error": "In our tests on 74 crystals, 83 quadrupole couplings of various elements lay typically 10% from the measured ones, and within 25% four times in five, though small ones can be far off."}, "notes": ["The gradients are for atoms at rest. Vzz is the tensor's principal value of largest size. A coupling is the size of eQVzz/h, for the isotope's tabulated quadrupole moment Q (Stone, IAEA, INDC(NDS)-0833, 2021). A site's number counts its element's sites in the structure's order.", "Spin–orbit coupling is left out, which can move the gradients at and beside Hf. In our tests it moved some heavy elements' by next to nothing, and Bi's in Bi₂Se₃ by over half."], "caution": "Some of these results are doubtful; see the notes after them.", "structure": {"cell": {"a": 3.637, "b": 19.805, "c": 4.052}, "sites": [["Hf", "4c", 0, 0.1959, 0.25], ["Nb", "4c", 0, 0.5658, 0.25], ["Nb", "4c", 0, 0.9403, 0.25], ["Ge", "4c", 0, 0.3359, 0.25]], "relaxed_in": "r²SCAN", "starting_structure": "a calculated one from the Alexandria database"}, "values": {"sites": {"Hf": {"Vzz_1e21_V_per_m2": -14.2, "asymmetry": 0.67, "isotope": "177Hf", "quadrupole_coupling_size_MHz": 1158, "highest_NQR_line_MHz": 237}, "Nb1": {"Vzz_1e21_V_per_m2": -5.51, "asymmetry": 0.12, "Vzz_axis": "along b", "isotope": "93Nb", "quadrupole_coupling_size_MHz": 42.6, "highest_NQR_line_MHz": 7.1}, "Nb2": {"Vzz_1e21_V_per_m2": 5.69, "asymmetry": 0.85, "Vzz_axis": "along c", "isotope": "93Nb", "quadrupole_coupling_size_MHz": 44.0, "highest_NQR_line_MHz": 6.88}, "Ge": {"Vzz_1e21_V_per_m2": -2.48, "asymmetry": 0.6, "isotope": "73Ge", "quadrupole_coupling_size_MHz": 11.8, "highest_NQR_line_MHz": 1.9}}}, "ground_state": {"method": "r²SCAN", "program": "dft", "energy_above_hull_meV_per_atom": 32, "magnetic_order": "none"}, "notes_on_the_results": {"notes": ["By Löwdin's projections, Nb1's d orbitals hold 4.35 electrons, and dxy + dx²−y² − (dxz + dyz)/2 − dz² is +0.13, with z along the axis of Vzz; Nb2's d orbitals hold 4.35 electrons, and dxy + dx²−y² − (dxz + dyz)/2 − dz² is −0.13, with z along the axis of Vzz. These counts move charge from anions to cations, so they compare only between sites with like neighbours, and to about 0.03 electron. A positive imbalance makes Vzz more positive, but uneven p orbitals, which aren't counted, often outweigh it.", "At Hf and Ge, a coarser mesh of k-points may change the gradient by up to a quarter, or by 0.04 × 10²¹ V/m² where it is small.", "Where the asymmetry is near 1, Vzz's sign and axis say little."]}, "run_times": {"this_property": ["r²SCAN single point with electric field gradients, 2 runs (8 atoms): 15 s (2,700 k-points) and 19 s (1,404 k-points) on 16 vCPUs.", "r²SCAN single point (8 atoms, 640 k-points): 63 s on 4 vCPUs (Intel Xeon).", "Together these used 13 vCPU-minutes."]}}